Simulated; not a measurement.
{"formula": "Sr2PdSi3", "space_group": "Fmmm", "property": "Bader charges", "method": {"name": "r²SCAN, with Bader's analysis of the density", "program": "our DFT code", "known_error": "In our tests on over 100 crystals, our DFT code's and VASP's mean charges of an element differed by 0.01 e in the median, and by about 0.3 e at most, in perchlorates, where our DFT code's match a calculation with all the electrons."}, "notes": ["A Bader charge is not an oxidation state: in a salt it's usually smaller, and in an alloy it also counts how the atoms share the space.", "Our own script averages the atoms' charges, and gives any maximum of the density on a bond between two like atoms of a non-metal or metalloid to those atoms.", "Electrons between the atoms, as in an electride, count as an atom's unless the density has a maximum there."], "values": {"mean_charges_e": {"Sr": 1.39, "Pd": -1.08, "Si": -0.57}, "mean_basin_volumes_Å3": {"Sr": 19.2, "Pd": 26.8, "Si": 24.6}}, "structure": {"cell": {"a": 8.326, "b": 9.253, "c": 14.421}, "sites": [["Sr", "8f", 0.25, 0.25, 0.25], ["Sr", "8h", 0, 0.2466, 0], ["Pd", "8i", 0, 0, 0.1671], ["Si", "8i", 0, 0, 0.3345], ["Si", "16n", 0.2481, 0, 0.4172]], "relaxed_in": "r²SCAN", "starting_structure": "a calculated one from the Alexandria database"}, "ground_state": {"method": "r²SCAN", "program": "our DFT code", "energy_above_hull_meV_per_atom": 0, "magnetic_order": "none"}, "run_times": {"this_property": ["Our DFT code, r²SCAN single point with Bader charges (12 atoms, 360 k-points): 10 s on 16 vCPUs (AMD EPYC)."]}}